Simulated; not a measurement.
{"fragment": "dmbd", "formula": "C6H10", "abbreviations": {"dmbd": "2,3-dimethylbutadiene, C6H10"}, "face": "RuAl(110)", "about": "Part of a network of reactions for the thermal atomic layer deposition of RuAl on itself. The slab was cut from the crystal at rev-vdW-DF2's lattice (a = 2.993 Å), and is 6.3 Å thick, with its lowest 50% of atoms held and Al and Ru outermost. In rev-vdW-DF2 its surface energy is 42% above that of the lowest face that was tried, (100), at chemical potentials midway between those of the film's equilibria with its two neighbouring solids. In rev-vdW-DF2's tests of this slab with Cl, CO and an adatom, a finer k-mesh than the energies' moved an energy of adsorption by up to 0.007 eV (0.4%), a wider cell (where the site was the same) by 0.01 eV (0.6%), and more held layers by 0.05 eV (2.7%), where the percentages are of those energies' mean size. The clean slab has no moment in rev-vdW-DF2, but r²SCAN+rVV10 has a magnetic state that is 1 meV an atom lower, which isn't used.", "method": "Plane-wave PAW DFT. rev-vdW-DF2 made the structures and vibrations, from starts that learned potentials proposed, and r²SCAN+rVV10, optB88-vdW and RPBE are single points on those structures. optB88-vdW is close kin to rev-vdW-DF2, so their agreement shows little, and RPBE has no dispersion, so it binds large fragments too weakly. A star marks what is adsorbed. Each fragment is alone in its cell on a clean face, where a film that grows is crowded and rough. Energies are electronic, with no zero-point energy unless they say so. The slab is Al32Ru32, with its lowest 32 atoms held, in a cell of 1.01 nm² by 22.5 Å, with a dipole correction. Its k-mesh is 2×2 shifted for structures and 3×3 for energies, which are extrapolated from a Gaussian smearing of 0.2 eV. Each energy had a search for lower electronic states. rev-vdW-DF2's also tested for a magnet, and the other methods have spin only where it found one. Free molecules and solids were relaxed in rev-vdW-DF2 too, in cells and meshes of their own, and each method has one cutoff for them and the slab. Atoms count as bonded within 1.22 times the sum of their covalent radii plus 0.1 Å, and hollows of different stacking aren't told apart. Wavenumbers are with the slab held still, so by the reduced mass the stretch of a bond to one of its atoms is too low, by up to about half where that atom is much the lighter.", "search": "The learned potential PET-MAD relaxed 112 starts, which were made by docking it at random sites. It then tried 96 changes to the lowest. Another learned potential relaxed 144 more starts. DFT relaxed 5 of the proposed structures.", "known_errors": ["Against 9 binding energies of H, O and small molecules on Ru, Rh and Ir, derived from measurements, the mean absolute error was 0.33 eV (29% of the mean size) in rev-vdW-DF2, 0.49 (43%) in r²SCAN+rVV10, 0.33 (29%) in optB88-vdW and 0.29 (25%) in RPBE. In rev-vdW-DF2, all of them were too strong. RPBE's error is mostly that of NH₃ and two alkanes, which it binds too weakly or not at all. In rev-vdW-DF2, 7 differences between them of over 0.2 eV (0.61 on average) were 25% off, and 100% had the right sign. So rev-vdW-DF2 missed our pass mark (0.2 eV and 25%, with differences under 50% off and 85% right in sign). Trends between faces are barely tested. No measured case had a halogen, a precursor or a large ligand, or was on Mo or a compound.", "A random 75 early fragments were searched again, about three times as hard and from another seed. In rev-vdW-DF2 that found a state over 0.1 eV lower (3% of a mean formation energy) in 6 of them, by at most 0.8 eV. The larger ones among them had had about 50 to 65 starts on PET-MAD, where later ones have 112."], "adsorption_energy_eV": {"reaction": "dmbd(g) → dmbd*", "rev-vdW-DF2": -2.27, "r²SCAN+rVV10": -2.45, "optB88-vdW": -2.17, "RPBE": -0.76, "range": "1.69 eV, 88% of their mean size (0.28 eV without RPBE)", "signs": "agree"}, "formation_energy_eV": {"reaction": "6 CH4(g) → dmbd* + 7 H2(g)", "rev-vdW-DF2": 3.54, "r²SCAN+rVV10": 4.07, "optB88-vdW": 3.58, "RPBE": 5.75, "range": "2.21 eV, 52% of their mean size (0.53 eV without RPBE)", "signs": "agree"}, "desorption": {"about": "Whole, by detailed balance with an ideal gas, assuming that every collision sticks with no barrier, on 15 sites a nm². It may react sooner. The adsorbate's atoms vibrate harmonically on a rigid slab, with imaginary modes and those under 50 cm⁻¹ raised to that, which understates the entropy of what is loosely bound.", "°C": [200, 300, 400], "rev-vdW-DF2_zero_point_change_on_adsorbing_eV": 0.01, "free_energy_of_adsorption_at_10_Pa_eV": {"rev-vdW-DF2": [-0.87, -0.58, -0.3], "r²SCAN+rVV10": [-1.05, -0.76, -0.48], "optB88-vdW": [-0.77, -0.48, -0.2], "RPBE": [0.64, 0.92, 1.21]}, "log10_rate_constant_per_s": {"rev-vdW-DF2": [-5.3, -1.2, 1.6], "r²SCAN+rVV10": [-7.2, -2.8, 0.3], "optB88-vdW": [-4.3, -0.3, 2.4], "RPBE": [10.7, 12.0, 12.9], "range": [17.9, 14.8, 12.6], "range_without_RPBE": [2.9, 2.5, 2.1]}}, "in_rev-vdW-DF2": {"bonded": "C to 1 Ru (×4)", "bonds_to_the_slab_Å": {"C1–Ru(s)": [2.23], "C4–Ru(s)": [2.24], "C9–Ru(s)": [2.25], "C10–Ru(s)": [2.23]}, "own_bonds_Å": {"C1–C4": 1.43, "C4–C5": 1.52, "C4–C9": 1.5, "C9–C10": 1.43, "C9–C13": 1.52}, "bader_charge_e": -0.46, "bader_charges_e": {"C1": -0.17, "C4": -0.09, "C5": 0.02, "C9": -0.09, "C10": -0.17, "C13": 0.02}, "work_function_eV": {"clean": 4.91, "with_it": 4.28}, "d_band_centre_of_the_bonded_atoms_when_clean_eV": -0.83, "largest_move_of_a_slab_atom_Å": 0.22, "wavenumbers_cm-1": "54 62 96 201 211 271 275 293 325 361 397 434 453 478 571 703 734 737 871 909 921 942 972 978 1006 1010 1125 1245 1254 1320 1354 1360 1412 1418 1422 1432 1447 1461 2890 2893 2939 2940 3002 3002 3011 3015 3080 3083", "poses_and_their_eV_above_it_on_the_structures_mesh": [["C to 1 Ru (×4)", 0.0], ["C to 1 Al and 2 Ru (×2); C to 1 Ru (×2)", 0.08], ["C to 1 Ru (×4)", 0.2], ["C to 1 Ru (×3); C to 1 Al and 1 Ru", 0.21]], "structure_Å": "C1 0.00 0.00 2.29; H2 -0.84 -0.55 2.71; H3 0.96 -0.49 2.47; C4 -0.09 1.43 2.27; C5 -1.32 2.03 2.95; H6 -2.18 1.34 2.88; H7 -1.08 2.19 4.02; H8 -1.64 3.00 2.54; C9 1.15 2.27 2.27; C10 1.05 3.70 2.29; H11 0.09 4.18 2.48; H12 1.90 4.25 2.72; C13 2.37 1.67 2.95; H14 2.13 1.51 4.02; H15 3.23 2.36 2.89; H16 2.70 0.70 2.54; Ru(s) -0.36 0.63 0.18; Ru(s) 1.41 3.08 0.19"}, "run_times": ["a search for a fragment's poses with the learned potential PET-MAD (80 atoms): 972 s on 16 vCPUs (Intel Xeon).", "relaxations with a learned potential, and not DFT (80 atoms): 29 s on one shared H100.", "rev-vdW-DF2 relaxation of a slab, 6 runs (64 to 80 atoms): 22 to 157 s each on 16 vCPUs (AMD EPYC, Intel Xeon).", "rev-vdW-DF2 single point on a slab, with a search for lower electronic states, 4 runs (64 to 80 atoms): 40 to 566 s each on 16 vCPUs (AMD EPYC, Intel Xeon).", "r²SCAN+rVV10 single point on a slab, with a search for lower electronic states, 2 runs (64 to 80 atoms): 60 to 111 s each on 16 vCPUs (AMD EPYC).", "optB88-vdW single point on a slab, with a search for lower electronic states, 2 runs (64 to 80 atoms): 26 to 61 s each on 16 vCPUs (AMD EPYC, Intel Xeon).", "RPBE single point on a slab, with a search for lower electronic states, 2 runs (64 to 80 atoms): 22 to 31 s each on 16 vCPUs (AMD EPYC, Intel Xeon).", "rev-vdW-DF2 force constants of an adsorbate by finite differences in the DFT code, 3 runs (80 atoms): 290 to 351 s each on 16 vCPUs (AMD EPYC)."]}